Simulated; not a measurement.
{"formula": "Sr2NiN2", "space_group": "I4/mmm", "property": "magnetic ordering temperature, exchange couplings and magnons", "method": {"name": "r²SCAN linear response, with a classical Monte Carlo", "program": "The DFT code and UppASD 6.0.2", "known_error": "On insulators it came within a fifth of the measured ordering temperature for 10 of 16 in our first test, but within a quarter for only 3 of 11 in a second, where it gave 0.5 to 5 times the measured one."}, "notes": ["These values belong to the calculated collinear order, which may well not be the real one, and another order would have others.", "The spins are turned slightly, with all the electrons free to relax, and the energy is mapped on E = −Σ J e·e over pairs of unit vectors, so a positive J favours parallel spins.", "The response is on a k-mesh of 108 points, with 112 empty bands and a smearing of 0.05 eV.", "The model leaves out anisotropy, which can hold a collinear order against a small gain.", "The Curie–Weiss temperature is much rougher than an ordering temperature, and can have the wrong sign where couplings compete.", "A coupling's neighbours are the number of such pairs that an atom of its first site has, on average.", "With the same couplings, quantum spins S would have mean-field and Curie–Weiss temperatures (S + 1)/S times as large as these classical ones.", "For Cr, Mn, Fe and Ni, r²SCAN's couplings are about 1.1 to 1.7 times too strong (judging by Alaei et al., arXiv:2504.15764). Classical spins order too low, which partly hides that in the temperature.", "The remaining notes are on the crystal's structure and ground state.", "r²SCAN can choose the wrong magnetic order, or give one to a crystal that really has none."], "caution": "Some of these results are doubtful; see the notes after them.", "structure": {"cell": {"a": 3.819, "c": 12.442}, "sites": [["Sr", "4e", 0, 0, 0.3515], ["Ni", "2a", 0, 0, 0], ["N", "4e", 0, 0, 0.14]], "relaxed_in": "r²SCAN", "starting_structure": "a calculated one from the Materials Project"}, "values": {"neel_temperature_K": null, "mean_field_temperature_K": null, "curie_weiss_temperature_K": -236, "model_keeps_the_order": false, "magnon_bandwidth_meV": null, "mean_spins_with_what_they_induce_μB": {"Ni": 1.88}, "chief_couplings": [{"pair": "Ni–Ni", "distance_Å": 3.82, "neighbours": 4, "spins": "half opposed", "J_meV": -7.33}, {"pair": "Ni–Ni", "distance_Å": 5.4, "neighbours": 4, "spins": "opposed", "J_meV": -5.76}, {"pair": "Ni–Ni", "distance_Å": 6.78, "neighbours": 8, "spins": "half opposed", "J_meV": -1.16}]}, "ground_state": {"method": "r²SCAN", "program": "dft", "energy_above_hull_meV_per_atom": 0, "magnetic_order": "antiferromagnetic", "kind_of_order_is_decided_in_this_method": false}, "notes_on_the_results": {"notes": ["In this calculation it is an insulator. The moment on N (0.28 μB) counts as induced, and not as a spin.", "All of one atom's couplings add up to: Ni +23.3 meV. In such a sum each counts as positive where it favours this order. The model fades them out between 7 and 14 Å, and each sum is of the faded ones, though the chief couplings are given whole. In the model, parallel spins lie 42 meV per spin above this order, with the structure held.", "Cooled in UppASD, the model ends in a spiral or canted state, 0.17 meV per spin below this order. That gain is 1.5% of the cooled state's energy. In that state the Ni–Ni pairs at 6.78 Å that are parallel in this order have a mean cosine of 0.00, and the Ni–Ni pairs at 6.78 Å that are opposed in this order have a mean cosine of −0.14.", "In a classical Monte Carlo (UppASD) the cooled state orders at 40 K, against 89 K in mean field. Since that state isn't the collinear order that was calculated, neither of its temperatures is given as a value.", "In our tests this response put near neighbours' couplings up to about 4 meV too far in favour of the order that it started from. With couplings as weak as these, that can decide whether the order is stable, and raise its temperature and its magnons' energies and speeds.", "The remaining notes are on the crystal's structure and ground state.", "The magnetic order is undecided, since the states that were compared may fill their orbitals differently.", "In its magnetic order, a distortion strains the crystal by up to 0.3%, which is averaged out in the structure that is given.", "Without a U, the gap in r²SCAN of a compound with moments on an open d shell can be several times too narrow."]}, "run_times": {"this_property": ["r²SCAN single point (10 atoms, 96 k-points, spin-polarised, light settings): 6 s on 4 vCPUs (AMD EPYC).", "r²SCAN single point with exchange couplings (10 atoms, 108 k-points, spin-polarised): 97 s on 16 vCPUs (AMD EPYC).", "UppASD, classical Heisenberg Monte Carlo temperature scan with the model's ground state and spin waves (2 spins and 126 couplings per cell, supercells of some thousands of spins): 28 s on 16 vCPUs (Intel Xeon).", "Together these used 34 vCPU-minutes."]}}